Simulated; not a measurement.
{"formula": "Fe2V3Sb(PO4)6", "space_group": "P1", "property": "relaxed structure and formation energy", "method": {"name": "r²SCAN+U (U = 2.5 eV on Fe and 1 eV on V)", "program": "dft", "known_error": "On oxides and halides with a U in our tests, it missed measured formation enthalpies by 0.03 eV per atom and volumes by 1% on average. Its competing phases and elements may have used any of our builds. Put on one zero, their energies agreed within 0.13 meV per atom in nine of ten, but about one magnetic run in fifty ended in another state."}, "notes": ["A learned potential took the relaxation's first steps, and DFT finished it. No distortion of lower symmetry was looked for, except any that an order of spins or orbitals brings, so the crystal may be unstable against one.", "The values with spin–orbit coupling rest on a further run, with no atom moved and the spins started along c. All the others leave it out.", "The hull is built from a list of measured and predicted phases of these elements, in the same method. Most of those were relaxed by a learned potential and then loosely by DFT, which in a few left the potential's cell as it was.", "The energies of the metals with a U, and of O₂, F₂ and Cl₂, each have a shift that is fitted to measured formation enthalpies.", "A label such as Fe1 counts that element's sites, in the structure's order.", "The formation energy is relative to Fe's fitted energy, V's fitted energy, rhombohedral Sb, black P (measured enthalpies usually start from red P or else from white P, which lies higher) and O₂'s fitted energy.", "In our tests on oxides, the gap in r²SCAN with a U missed measured ones by 0.5 eV on average, and was about as often too wide as too narrow.", "r²SCAN+U can choose the wrong magnetic order, or give one to a crystal that really has none.", "With a U, an order of the d orbitals can distort a crystal far more than it really does."], "caution": "Some of these results are doubtful; see the notes after them.", "values": {"formation_energy_eV_per_atom": -2.343, "energy_above_hull_meV_per_atom": 31, "band_gap_eV": 1.59, "gap_is_direct": true, "least_direct_gap_eV": 1.59, "density_g_per_cm3": 3.58, "volume_Å3_per_atom": 12.33, "magnetic_order": "ferrimagnetic", "kind_of_order_is_decided_in_this_method": false, "net_moment_μB_per_formula_unit": 2.0, "formation_energy_with_spin_orbit_eV_per_atom": -2.341, "band_gap_with_spin_orbit_eV": 1.59, "dimensions_of_bonding": 3, "is_polar": true, "nearest_neighbours_Å": {"P–O": 1.49, "V–O": 1.92, "Sb–O": 1.93, "Fe–O": 2.08}, "neighbours": {"Fe1 and Fe2": "6 O at 2.08 to 2.32 Å", "V1, V2 and V3": "6 O at 1.92 to 2.09 Å [VO₆ octahedron, angles 78 to 99°]", "Sb": "6 O at 1.93 to 2.02 Å [SbO₆ octahedron, angles 79 to 98°]", "P1, P2, P3, P4, P5 and P6": "4 O at 1.49 to 1.61 Å", "O1, O2, O5, O6, O10, O14, O17, O21 and O22": "1 P at 1.53 to 1.54 Å, 1 V at 2.00 to 2.09 Å and 1 Fe at 2.08 to 2.24 Å", "O3, O4, O7, O8, O12, O15, O19, O23 and O24": "1 P at 1.49 to 1.51 Å and 1 V at 1.92 to 2.00 Å (P–O–V 150 to 159°)", "O9, O13 and O18": "1 P at 1.60 to 1.61 Å, 1 Sb at 1.99 to 2.02 Å and 1 Fe at 2.23 to 2.32 Å", "O11, O16 and O20": "1 P at 1.56 to 1.57 Å and 1 Sb at 1.93 Å (P–O–Sb 150 to 154°)"}, "shortest_distances_of_other_pairs_Å": {"Fe–V": 2.87, "Fe–Sb": 3.09}, "lowest_mixture_of_other_formulas": [{"formula": "VPO4", "space_group": "Cmcm", "share_of_atoms": 0.5, "formation_energy_eV_per_atom": -2.574, "structure_is_from": "the Materials Project"}, {"formula": "Fe7(PO4)6", "space_group": "P-1", "share_of_atoms": 0.274, "formation_energy_eV_per_atom": -2.199, "structure_is_from": "the Materials Project"}, {"formula": "FeSb3(PO4)6", "space_group": "R3", "share_of_atoms": 0.126, "formation_energy_eV_per_atom": -2.158, "structure_is_from": "Alexandria"}, {"formula": "SbPO4", "space_group": "P2_1/m", "share_of_atoms": 0.1, "formation_energy_eV_per_atom": -2.124, "structure_is_from": "the Materials Project"}], "energy_above_that_mixture_meV_per_atom": 31}, "structure": {"cell": {"a": 8.454, "b": 8.574, "c": 8.583, "alpha": 119.86, "beta": 119.5, "gamma": 90.09}, "sites": [["Fe", "1a", 0, 0, 0], ["Fe", "1a", 0.4958, 0.5071, 0.0103], ["V", "1a", 0.1444, 0.8586, 0.7174], ["V", "1a", 0.3573, 0.6413, 0.2842], ["V", "1a", 0.8583, 0.1419, 0.281], ["Sb", "1a", 0.6437, 0.3573, 0.7144], ["P", "1a", 0.047, 0.5431, 0.7881], ["P", "1a", 0.2481, 0.0388, 0.4968], ["P", "1a", 0.4549, 0.2468, 0.2043], ["P", "1a", 0.5461, 0.7521, 0.7893], ["P", "1a", 0.7555, 0.9563, 0.5003], ["P", "1a", 0.9592, 0.4594, 0.2095], ["O", "1a", 0.0599, 0.739, 0.8265], ["O", "1a", 0.0922, 0.0639, 0.3249], ["O", "1a", 0.1094, 0.4955, 0.1735], ["O", "1a", 0.1942, 0.0109, 0.6267], ["O", "1a", 0.2405, 0.555, 0.9643], ["O", "1a", 0.2568, 0.0919, 0.0368], ["O", "1a", 0.317, 0.8878, 0.3842], ["O", "1a", 0.3896, 0.811, 0.8192], ["O", "1a", 0.4153, 0.2413, 0.6797], ["O", "1a", 0.4469, 0.4138, 0.1811], ["O", "1a", 0.4944, 0.3113, 0.4289], ["O", "1a", 0.5051, 0.6824, 0.5707], ["O", "1a", 0.5609, 0.5842, 0.8242], ["O", "1a", 0.5895, 0.7656, 0.3239], ["O", "1a", 0.6103, 0.1782, 0.1812], ["O", "1a", 0.6906, 0.1168, 0.6251], ["O", "1a", 0.7457, 0.9066, 0.9669], ["O", "1a", 0.7544, 0.4394, 0.0223], ["O", "1a", 0.8175, 0.0027, 0.3881], ["O", "1a", 0.8876, 0.5099, 0.8225], ["O", "1a", 0.913, 0.9421, 0.6812], ["O", "1a", 0.9376, 0.2627, 0.1703], ["O", "1a", 0.9885, 0.617, 0.4178], ["O", "1a", 0.9965, 0.3867, 0.5687]], "relaxed_in": "r²SCAN+U (U = 2.5 eV on Fe and 1 eV on V)", "before_relaxation": {"source": "a calculated one from the Materials Project", "space_group": "R3", "cell": {"a": 8.717, "c": 21.07}, "sites": [["Fe", "3a", 0, 0, 0], ["Fe", "3a", 0, 0, 0.4945], ["V", "3a", 0, 0, 0.1379], ["V", "3a", 0, 0, 0.352], ["V", "3a", 0, 0, 0.6362], ["Sb", "3a", 0, 0, 0.8523], ["P", "9b", 0.0027, 0.7099, 0.2443], ["P", "9b", 0.0398, 0.3713, 0.4102], ["O", "9b", 0.0001, 0.1979, 0.8072], ["O", "9b", 0.0192, 0.1853, 0.4189], ["O", "9b", 0.0191, 0.8384, 0.9177], ["O", "9b", 0.1356, 0.6685, 0.9716], ["O", "9b", 0.1386, 0.672, 0.8506], ["O", "9b", 0.1425, 0.4717, 0.3524], ["O", "9b", 0.1633, 0.6799, 0.2375], ["O", "9b", 0.1657, 0.4807, 0.7386]]}}, "notes_on_the_results": {"notes": ["The crystal's relaxation began in space group R3 with 36 atoms in the primitive cell, and didn't keep that symmetry.", "Through its 6 O, Fe1 shares faces with 2 V, and corners with 6 P. Through its 6 O, Fe2 shares faces with 1 V and 1 Sb, and corners with 6 P. Through its 6 O, each V shares a face with 1 Fe, and corners with 6 P. Through its 6 O, Sb shares a face with 1 Fe, and corners with 6 P. Through its 4 O, each P shares corners with 2 Fe, 3 V and 1 Sb.", "No other structure of this formula was found to lie lower.", "The magnetic order is undecided, since the lowest states are too close to rank with confidence.", "Occupations of the d shells' natural orbitals, out of 1 for each spin, with U = 2.5 eV on Fe and 1 eV on V: Fe2, majority 1.00 × 3, 0.99 × 2 and minority 0.99, 0.09, 0.06, 0.03, 0.02; Fe1, majority 1.00 × 2, 0.99 × 3 and minority 0.99, 0.09, 0.06, 0.03, 0.02; V2, majority 0.99, 0.98, 0.23, 0.20, 0.14 and minority 0.20, 0.19, 0.10, 0.07, 0.06; V1, majority 0.99 × 2, 0.23, 0.20, 0.14 and minority 0.20, 0.18, 0.10, 0.07, 0.06. Other sites are left out.", "The electrons with a U may settle in several states, and this is the lowest that a search found in this cell. The orbitals with a U have less symmetry than the starting structure, and the atoms were free to follow.", "The band gap is direct, at the zone-boundary point k = (0.5, −0.5, 0). Both edges of the gap belong to the majority spin. Here k is in the reciprocal axes of the conventional cell."]}, "run_times": {"relaxation_and_ground_state": ["The learned potential PET-OMat, first guess at the structure, which DFT may not use (36 atoms): 17 s on 4 vCPUs (AMD EPYC).", "r²SCAN+U single point, 3 runs (36 atoms, 3×3×3 k-mesh, spin-polarised): 49 s to 9.5 min each on 16 vCPUs (AMD EPYC), summing to 19 min.", "r²SCAN+U search for the lowest filling of the orbitals, 3 runs (36 atoms, spin-polarised, light settings): from 7.0 min (8 k-points) to 40 min (9 k-points) on 4 vCPUs (AMD EPYC), summing to 64 min.", "r²SCAN+U single point, 56 runs: from 18 s (36 atoms, 3×3×3 k-mesh, light settings) to 7.8 min (72 atoms, 72 k-points, spin-polarised) on 16 vCPUs (AMD EPYC), summing to 57 min.", "r²SCAN+U relaxation, 9 runs (spin-polarised): from 1.8 min (36 atoms, 3×3×3 k-mesh, 7 steps) to 5.9 min (36 atoms, 144 k-points, 2 steps) on 16 vCPUs (AMD EPYC), summing to 31 min.", "r²SCAN+U single point with band energies, 4 runs (36 atoms, spin-polarised): from 50 s (3×3×3 k-mesh, bands at 19 k-points) to 3.4 min (144 k-points, bands at 52 k-points) on 16 vCPUs (AMD EPYC), summing to 9.9 min.", "r²SCAN+U+SOC single point with band energies (36 atoms, 3×3×3 k-mesh, bands at 19 k-points): 2.9 min on 16 vCPUs (AMD EPYC).", "Together these used 36 vCPU-hours."]}}